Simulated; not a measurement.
{"formula": "Ni9Ga2Ge", "space_group": "P4/mmm", "property": "optical response and colour of a metal", "method": {"name": "r²SCAN", "program": "dft", "known_error": "In our tests on 21 metals, its reflectance near 633 nm missed the measured one by 4 percentage points in the median, but by 19 to 28 in copper, TiN and AuAl₂, and in an earlier test by 38 in VN."}, "notes": ["The spectrum is that of independent particles, without local fields or spin–orbit coupling. The free electrons' damping isn't calculated, but taken as 0.1 eV. The transitions between bands are smeared by 0.1 eV, and their lifetimes, which would smooth peaks and dips, are left out.", "A reflectance is a flat surface's at normal incidence, and the colour is that of its mirror reflection in daylight. They and ε are means over polarisations. The film is free-standing and has that mean ε, and the sunlight is AM1.5G. The sphere is far smaller than the wavelength, and a value for a range is a mean over photon energy.", "These are the figures of the magnetic order that is given, and can change much with that order. The plasma energy and colour can be far off if the moments are false.", "The lowest plasmon is taken as the first energy at which ε₁ rises through zero with an ε₂ under 2, or under 5 if that zero is sharp. The strongest peak of energy loss can lie far higher. Over 8 eV ε₁ often grazes zero, so the plasmon can be many eV wide, and another zero could have counted. Its energy hasn't been tested against measurement."], "caution": "The crystal's structure or ground state is in some doubt; see the notes after the results.", "values": {"unscreened_plasma_energy_of_free_electrons_eV": 2.87, "least_unscreened_plasma_energy_over_polarisations_eV": 2.66, "polarisation_of_plasmon_and_onset": "across c", "lowest_plasmon_eV": 18.14, "interband_onset_eV": null, "reflectance_percent": {"450 nm": 62, "550 nm": 69, "633 nm": 68, "650 nm": 69}, "permittivity_at_633_nm": {"ε1": -13, "ε2": 26}, "interband_ε2": {"0.5 eV": 35, "0.75 eV": 73, "1 eV": 79, "1.25 eV": 67, "1.5 eV": 47, "2 eV": 25, "3 eV": 8.7, "5 eV": 7.6}, "plasmonic_quality_−ε1/ε2_at_633_nm": 0.5, "colour_CIELAB": {"L*": 86, "a*": -4, "b*": 6, "C*": 7}, "sunlight_absorbed_by_an_opaque_piece_percent": 32, "daylight_through_a_10_nm_film_percent": 18, "width_of_hyperbolic_range_eV": 0.0, "absorption_of_a_small_sphere_in_water_um2_per_um3": {"400 to 700 nm": 17, "700 to 1350 nm": 2.6}, "mean_interband_ε2_from_800_to_2500_nm": 65}, "structure": {"cell": {"a": 3.536, "c": 10.618}, "sites": [["Ni", "1a", 0, 0, 0], ["Ni", "2e", 0, 0.5, 0.5], ["Ni", "2g", 0, 0, 0.3325], ["Ni", "4i", 0, 0.5, 0.1658], ["Ga", "2h", 0.5, 0.5, 0.3339], ["Ge", "1c", 0.5, 0.5, 0]], "relaxed_in": "r²SCAN", "starting_structure": "a calculated one from the Alexandria database"}, "ground_state": {"method": "r²SCAN", "program": "dft", "energy_above_hull_meV_per_atom": 0, "magnetic_order": "ferromagnetic"}, "notes_on_the_results": {"notes": ["The free electrons' plasma energy is 2.87 eV (3.0 across c and 2.7 along c). The plasmon is given for light polarised across c, where the crystal conducts best. That polarisation's ε₁ first rises through zero at 0.37 eV, but with an ε₂ of 48 that is too damped to count as a plasmon. The lowest zero that is sharp, or has little loss, is the plasmon at 18.14 eV.", "Up to 8 eV, the mean ε₂ of the transitions between bands has local peaks of 83 at 0.9 eV and 8.7 at 5.5 eV. For light polarised across c, the ε₂ of the transitions between bands is already over 1 at 0.3 eV, the lowest energy that is looked at, so no onset is given. A clear window, in which it stays under 1 just above the plasmon, is looked for only where the plasmon lies under 5 eV.", "Between 0.5 and 5 eV, a small sphere of it in water absorbs with its most prominent peak at 3.72 eV, where its cross-section for each volume is 51 μm² per μm³ and ε is −1.2 + 7.0i. The sphere's plasmon needs ε₁ near −3.5 and a small ε₂.", "From 4.42 eV to 4.71 eV, ε₁ is negative for one polarisation and positive for another, and that is the widest of several such stretches. But to count as hyperbolic it has to be larger in size than ε₂ in both, and no such range is 0.05 eV wide. Within that stretch it comes nearest at 4.48 eV, where ε is −0.14 + 8.2i across c and 0.45 + 8.3i along c.", "The remaining notes are on the crystal's structure and ground state.", "DFT often gives a metal weak moments that the real one lacks, so this one's may not be real."]}, "run_times": {"this_property": ["r²SCAN single point with independent-particle optics (12 atoms, 726 k-points, 89 empty bands, k·p interpolation between the k-points, spin-polarised): 31 min on 16 vCPUs (AMD EPYC)."]}}